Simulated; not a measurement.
{"formula": "La2Mn2O7", "space_group": "Fd-3m", "property": "relaxed structure and formation energy", "method": {"name": "r²SCAN+U (U = 1.7 eV on Mn)", "program": "dft", "known_error": "On oxides and halides with a U in our tests, it missed measured formation enthalpies by 0.03 eV per atom and volumes by 1% on average. Its competing phases and elements may have used any of our builds. Put on one zero, their energies agreed within 0.13 meV per atom in nine of ten, but about one magnetic run in fifty ended in another state."}, "notes": ["A learned potential took the relaxation's first steps, and DFT finished it. No distortion of lower symmetry was looked for, except any that an order of spins or orbitals brings, so the crystal may be unstable against one.", "The hull is built from a list of measured and predicted phases of these elements, in the same method. Most of those were relaxed by a learned potential and then loosely by DFT, which in a few left the potential's cell as it was.", "The energies of the metals with a U, and of O₂, F₂ and Cl₂, each have a shift that is fitted to measured formation enthalpies.", "A label such as O1 counts that element's sites, in the structure's order.", "The formation energy is relative to double hcp La, Mn's fitted energy and O₂'s fitted energy.", "In our tests on oxides, the gap in r²SCAN with a U missed measured ones by 0.5 eV on average, and was about as often too wide as too narrow.", "r²SCAN+U can choose the wrong magnetic order, or give one to a crystal that really has none."], "structure": {"origin_choice": 2, "cell": {"a": 10.285}, "sites": [["La", "16c", 0, 0, 0], ["Mn", "16d", 0.5, 0.5, 0.5], ["O", "8a", 0.125, 0.125, 0.125], ["O", "48f", 0.4286, 0.125, 0.125]], "relaxed_in": "r²SCAN+U (U = 1.7 eV on Mn)", "before_relaxation": {"source": "a guess, made by putting other elements into another crystal's structure, and relaxing or resizing it with learned potentials", "space_group": "Fd-3m", "origin_choice": 2, "cell": {"a": 10.246}, "sites": [["La", "16c", 0, 0, 0], ["Mn", "16d", 0.5, 0.5, 0.5], ["O", "8a", 0.125, 0.125, 0.125], ["O", "48f", 0.4293, 0.125, 0.125]]}}, "values": {"formation_energy_eV_per_atom": -2.748, "energy_above_hull_meV_per_atom": 80, "band_gap_eV": 1.24, "gap_is_direct": true, "least_direct_gap_eV": 1.24, "density_g_per_cm3": 6.1, "volume_Å3_per_atom": 12.36, "magnetic_order": "ferromagnetic", "kind_of_order_is_decided_in_this_method": true, "net_moment_μB_per_formula_unit": 6.0, "dimensions_of_bonding": 3, "is_polar": false, "nearest_neighbours_Å": {"Mn–O": 1.96, "La–O": 2.23}, "neighbours": {"La": "8 O (2 at 2.23 and 6 at 2.58 Å, the nearest two 180° apart)", "Mn": "6 O at 1.96 Å [MnO₆ octahedron, angles 86 to 94°]", "O1": "4 La at 2.23 Å", "O2": "2 Mn at 1.96 Å (136° apart) and 2 La at 2.58 Å"}, "shortest_distances_of_other_pairs_Å": {"La–La": 3.64, "La–Mn": 3.64, "Mn–Mn": 3.64}, "lowest_mixture_of_other_formulas": [{"formula": "La4Mn3O12", "space_group": "C2/m", "share_of_atoms": 0.628, "formation_energy_eV_per_atom": -2.978, "structure_is_from": "our own calculations"}, {"formula": "La4Mn6O19", "space_group": "I23", "share_of_atoms": 0.24, "formation_energy_eV_per_atom": -2.544, "structure_is_by_analogy": true}, {"formula": "LaMn2O5", "space_group": "Pbam", "share_of_atoms": 0.132, "formation_energy_eV_per_atom": -2.631, "structure_is_from": "the Materials Project"}], "energy_above_that_mixture_meV_per_atom": 80}, "notes_on_the_results": {"notes": ["Through its 8 O, La shares edges with 6 La and 6 Mn. Through its 6 O, Mn shares edges with 6 La, and corners with 6 Mn (Mn–O–Mn 136°).", "Another structure of this formula, one from our own calculations in space group Cmc2_1, lies 63 meV per atom below the crystal. That structure has a formation energy of −2.811 eV per atom and 11.9 Å³ per atom, and is listed with 22 atoms in its primitive cell. On its own mesh of k-points, that structure's gap is 0.8 eV in r²SCAN+U (a full calculation may find another magnetic order, and a gap that differs by about 1 eV).", "The relaxed crystal is itself among the listed phases, one built by analogy with a form of Sm₂Mn₂O₇.", "The gap depends on the magnetic order: on the k-points of the final runs in r²SCAN+U, an order with opposed spins at +7.8 meV per Mn has a gap about 0.3 eV wider than the given order's.", "Occupations of the d shells' natural orbitals, out of 1 for each spin, with U = 1.7 eV on Mn: Mn, majority 0.99 × 3, 0.52 × 2 and minority 0.29 × 2, 0.12 × 2, 0.09.", "The band gap is direct, at Γ. Both edges of the gap belong to the majority spin. The valence bands are as high at a point near k = (0.49, 0.49, 0.05), to within 0.01 eV. Here k is in the reciprocal axes of the conventional cell."]}, "run_times": {"relaxation_and_ground_state": ["The learned potential PET-OMat, first guess at the structure, which DFT may not use (22 atoms): 38 s on 4 vCPUs (AMD EPYC).", "r²SCAN+U single point, 4 runs (22 atoms, spin-polarised): from 8 s (4×4×4 k-mesh, light settings) to 17 s (4×4×4 k-mesh) on 4 vCPUs (AMD EPYC), summing to 53 s.", "r²SCAN+U single point, 5 runs (spin-polarised): from 10 s (22 atoms, 6×6×6 k-mesh) to 27 s (44 atoms, 108 k-points) on 16 vCPUs (AMD EPYC), summing to 76 s.", "r²SCAN+U relaxation, 3 runs (spin-polarised): from 12 s (22 atoms, 4×4×4 k-mesh, 5 steps) to 32 s (44 atoms, 36 k-points, 4 steps) on 16 vCPUs (AMD EPYC), summing to 72 s.", "r²SCAN+U single point (22 atoms, 4×4×4 k-mesh, light settings): 6 s on 4 vCPUs (AMD EPYC).", "r²SCAN+U single point with band energies, 3 runs (22 atoms, 6×6×6 k-mesh, spin-polarised): from 10 s (bands at 11 k-points) to 13 s (bands at 20 k-points) on 16 vCPUs (AMD EPYC), summing to 35 s.", "Together these used 55 vCPU-minutes."]}}